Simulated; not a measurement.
{"formula": "EuPdGa3", "space_group": "Cmcm", "property": "electric field gradients and quadrupole couplings", "method": {"name": "r²SCAN", "program": "our DFT code", "known_error": "In our tests on 74 crystals, none a known magnet or with a U, 83 quadrupole couplings lay typically 10% from the measured ones, but small ones can be far off, and in four salts with nearly degenerate d orbitals Fe's Mössbauer splittings were mostly 1.6 to 3 times too large."}, "notes": ["The gradients are for atoms at rest. Vzz is the tensor's principal value of largest size. A coupling is the size of eQVzz/h, for the isotope's tabulated quadrupole moment Q (Stone, IAEA, INDC(NDS)-0833, 2021). A site's number counts its element's sites in the structure's order.", "Spin–orbit coupling is left out, which can move the gradients at and beside Eu. In our tests it moved some heavy elements' by next to nothing, and Bi's in Bi₂Se₃ by over half.", "The gradient at Pd is what is left of large parts that cancel. In our repeats of gradients over 0.3 × 10²¹ V/m² that passed our other checks, our DFT code's and VASP's sizes differed by over a quarter at 3 of 36 sites of Pd and 12 of 55 of Pt.", "We haven't compared a gradient at Eu with measurement, so the known error doesn't cover it.", "The gradients are those of the magnetic state, whose order, uneven filling of the orbitals or slight distortion can give a site a gradient or an asymmetry that the structure's symmetry forbids. Where it makes a site's atoms differ, the largest is given. An NQR line leaves out the hyperfine field of that order, which would split it.", "The remaining notes are on the crystal's structure and ground state.", "r²SCAN puts Eu's filled 4f levels too high, which narrows the gap of a compound of divalent Eu or closes it, and its volume can be 5% too small.", "r²SCAN can choose the wrong magnetic order in a metal."], "caution": "Some of these results are doubtful; see the notes after them.", "values": {"sites": {"Eu": {"Vzz_1e21_V_per_m2": -4.77, "asymmetry": 0.26, "isotope": "151Eu", "quadrupole_coupling_size_MHz": 104, "highest_NQR_line_MHz": 30.8}, "Pd": {"Vzz_1e21_V_per_m2": 4.18, "asymmetry": 0.45, "isotope": "105Pd", "quadrupole_coupling_size_MHz": 66.7, "highest_NQR_line_MHz": 19.3}, "Ga1": {"Vzz_1e21_V_per_m2": -1.9, "asymmetry": 0.77, "Vzz_axis": "along b (towards a neighbouring Pd)", "isotope": "69Ga", "quadrupole_coupling_size_MHz": 7.87, "highest_NQR_line_MHz": 4.31}, "Ga2": {"Vzz_1e21_V_per_m2": 2.96, "asymmetry": 0.13, "Vzz_axis": "at 53° to its shortest bond (to Pd)", "isotope": "69Ga", "quadrupole_coupling_size_MHz": 12.2, "highest_NQR_line_MHz": 6.14}}}, "structure": {"cell": {"a": 6.381, "b": 10.347, "c": 5.882}, "sites": [["Eu", "4c", 0, 0.2331, 0.25], ["Pd", "4c", 0, 0.9026, 0.25], ["Ga", "4c", 0, 0.663, 0.25], ["Ga", "8e", 0.2833, 0, 0]], "relaxed_in": "r²SCAN", "starting_structure": "a calculated one from the Materials Project"}, "ground_state": {"method": "r²SCAN", "program": "our DFT code", "energy_above_hull_meV_per_atom": 0, "magnetic_order": "antiferromagnetic"}, "notes_on_the_results": {"notes": ["By Löwdin's projections, Ga1's p orbital along the axis of Vzz holds 0.75 electrons, and the two across it 0.72 each on average; Ga2's p orbital along the axis of Vzz holds 0.65 electrons, and the two across it 0.72 each on average. These counts move charge from anions to cations, so they compare only between sites with like neighbours, and to about 0.03 electron. In our tests an imbalance of under 0.2 electron followed the gradient poorly.", "At Eu and Pd, a coarser mesh of k-points may change the gradient by up to a quarter, or by 0.04 × 10²¹ V/m² where it is small.", "The remaining notes are on the crystal's structure and ground state.", "Learned potentials relaxed some other structures of this formula and put them higher, and DFT didn't calculate them, so one may still be lower."]}, "run_times": {"this_property": ["Our DFT code, r²SCAN single point with electric field gradients, 2 runs (10 atoms, spin-polarised): 3.3 min (1,024 k-points) and 5.1 min (2,112 k-points) on 16 vCPUs (AMD EPYC).", "Our DFT code, r²SCAN single point (10 atoms, 448 k-points, spin-polarised): 1.8 min on 16 vCPUs (AMD EPYC).", "Together these used 2.7 vCPU-hours."]}}